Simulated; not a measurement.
{"formula": "RbBrCl3", "space_group": "P1", "property": "spin–orbit splittings at the band edges", "method": {"name": "r²SCAN with spin–orbit coupling", "program": "dft", "known_error": "In our tests on 11 semiconductors with no atom heavier than tellurium, r²SCAN's split-off energies were typically 5% under the measured ones (in Carrier and Wei, arXiv:cond-mat/0403409), while its gaps are usually too narrow, and its spin splittings have had only one test against measurement (Sakano et al., arXiv:1205.3005)."}, "notes": ["The bands, and so the gap, were made self-consistent with spin–orbit coupling, with no atom moved.", "Coordinates of k are in the reciprocal axes of the conventional cell.", "The remaining notes are on the crystal's structure and ground state.", "The gap of a halide in r²SCAN+rVV10 is typically 25 to 35% too narrow, by our tests."], "values": {"r²SCAN_gap_without_the_coupling_eV": 2.57, "r²SCAN_gap_with_the_coupling_eV": 2.52, "valence_top_at": "near k = (0.5, 0.46, 0.42)", "conduction_bottom_at": "near k = (0, 0.5, 0.17)", "valence_spin_splitting_meV": 4, "valence_spin_splitting_coefficient_α_eV_Å": "under 0.05", "conduction_spin_splitting_meV": 13, "conduction_spin_splitting_coefficient_α_eV_Å": 0.08}, "structure": {"cell": {"a": 5.274, "b": 6.99, "c": 8.746, "alpha": 83.13, "beta": 91.97, "gamma": 78.43}, "sites": [["Rb", "1a", 0, 0, 0], ["Rb", "1a", 0.4855, 0.3805, 0.4822], ["Br", "1a", 0.036, 0.4847, 0.1582], ["Br", "1a", 0.7233, 0.6729, 0.7485], ["Cl", "1a", 0.0111, 0.857, 0.524], ["Cl", "1a", 0.2141, 1.0038, 0.3666], ["Cl", "1a", 0.4417, 0.2371, 0.1368], ["Cl", "1a", 0.4842, 0.9934, 0.7722], ["Cl", "1a", 0.6558, 0.7075, 0.1935], ["Cl", "1a", 0.9907, 0.3568, 0.713]], "relaxed_in": "r²SCAN+rVV10", "starting_structure": "a calculated one from the Open Quantum Materials Database"}, "ground_state": {"method": "r²SCAN+rVV10", "program": "dft", "energy_above_hull_meV_per_atom": 14, "magnetic_order": "none"}, "notes_on_the_results": {"notes": ["Without the coupling, neither edge is a threefold level that lies clear of the other bands, so no split-off energy is given.", "Spins at the valence edge: the band's two branches lie 3.6 meV apart. The edge lies 0.067 Å⁻¹ from the zone-boundary point k = (0.5, 0.5, 0.5), where time reversal makes them meet, and under 1 meV higher than the band there. Near that point they have no splitting that is linear in k, or one with a coefficient under 0.05 eV Å. The fit gives about 0.047, which is too small to be resolved here.", "Spins at the conduction edge: the band's two branches lie 13 meV apart. The edge lies 0.121 Å⁻¹ from the zone-boundary point k = (0, 0.5, 0), where time reversal makes them meet, and 4.2 meV lower than the band there. Near that point they part by 2αk, with a linear coefficient α of 0.08 eV Å roughly along [1 1 −3] and next to nothing across it. The spins keep mostly to one axis, roughly along [3 1 2]. Their component along it makes up 99% of their squared length, with each direction of k weighted by its splitting squared. Rashba's pattern makes up 47% of the spins' squared length, with the same weights."]}, "run_times": {"this_property": ["r²SCAN single point (10 atoms, 36 k-points): 17 s on 4 vCPUs (Intel Xeon).", "r²SCAN single point (10 atoms, 140 k-points): 9 s on 16 vCPUs (AMD EPYC).", "r²SCAN single point with band energies, 2 runs (10 atoms, 36 k-points): 8 s (bands at 76 k-points) and 11 s (bands at 112 k-points) on 16 vCPUs (AMD EPYC).", "r²SCAN+SOC single point with band energies (10 atoms, 36 k-points, with a search for the band edges over many further k-points): 62 s on 16 vCPUs (AMD EPYC).", "Together these used 25 vCPU-minutes."]}}